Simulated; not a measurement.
{"formula": "Cs2ScTe3O12", "space_group": "R-3m", "property": "relaxed structure and formation energy", "method": {"name": "r²SCAN", "program": "our DFT code", "known_error": "On oxides and halides in our tests, it missed measured formation enthalpies by 0.07 eV per atom and volumes by 1% on average. Its competing phases and elements may have used any of our builds. Put on one zero, their energies agreed within 0.13 meV per atom in nine of ten, but about one magnetic run in fifty ended in another state."}, "notes": ["A learned potential took the relaxation's first steps, and DFT finished it. No distortion of lower symmetry was looked for, except any that an order of spins or orbitals brings, so the crystal may be unstable against one.", "The values with spin–orbit coupling rest on a further run, with no atom moved and the spins started along c. All the others leave it out. In our tests on six compounds, our DFT code and VASP differed by 0.01 eV per atom on average in the coupling's effect on the formation energy.", "The hull is built from a list of measured and predicted phases of these elements, in the same method. Most of those were relaxed by a learned potential and then loosely by DFT, which in a few left the potential's cell as it was.", "In our tests the cohesive energies of 22 transition metals missed by 0.4 eV per atom on average, and a compound carries its elements' errors in proportion.", "The states at the Fermi level are averaged over about 0.1 eV.", "A label such as O1 counts that element's sites, in the structure's order.", "The formation energy is relative to bcc Cs, hcp Sc (ferromagnetic in r²SCAN, unlike the real metal; the moments lower that metal by about 40 meV per Sc atom), trigonal Te and O₂ molecules.", "Our list of phases has no other structure of this formula, so none was compared.", "Without a U, r²SCAN can turn an insulating oxide or halide with moments into a metal.", "r²SCAN can give a metal moments that are too large, or that the real one lacks, and can choose the wrong order."], "caution": "Some of these results are doubtful; see the notes after them.", "structure": {"cell": {"a": 7.289, "c": 18.091}, "sites": [["Cs", "6c", 0, 0, 0.3738], ["Sc", "3a", 0, 0, 0], ["Te", "9d", 0.5, 0, 0.5], ["O", "18h", 0.1306, 0.8694, 0.1871], ["O", "18h", 0.1352, 0.8648, 0.9338]], "relaxed_in": "r²SCAN", "before_relaxation": {"source": "a calculated one from the Alexandria database", "space_group": "R-3m", "cell": {"a": 7.387, "c": 18.282}, "sites": [["Cs", "6c", 0, 0, 0.373], ["Sc", "3a", 0, 0, 0], ["Te", "9d", 0.5, 0, 0.5], ["O", "18h", 0.1316, 0.8684, 0.1885], ["O", "18h", 0.1348, 0.8652, 0.9342]]}}, "values": {"formation_energy_eV_per_atom": -1.625, "energy_above_hull_meV_per_atom": 0, "cohesive_energy_eV_per_atom": 4.2, "band_gap_eV": 0.0, "states_at_fermi_level_per_eV_per_atom": 0.32, "unenhanced_sommerfeld_coefficient_mJ_per_K2_per_mol_of_atoms": 0.75, "density_g_per_cm3": 5.3, "volume_Å3_per_atom": 15.41, "magnetic_order": "ferromagnetic", "kind_of_order_is_decided_in_this_method": false, "net_moment_μB_per_formula_unit": 1.0, "formation_energy_with_spin_orbit_eV_per_atom": -1.613, "band_gap_with_spin_orbit_eV": 0.0, "states_at_fermi_level_with_spin_orbit_per_eV_per_atom": 0.32, "dimensions_of_bonding": 3, "is_polar": false, "nearest_neighbours_Å": {"Te–O": 1.86, "Sc–O": 2.08, "Cs–O": 3.16}, "neighbours": {"Cs": "18 O (6 at 3.16 to 3.20 and 12 at 3.69 to 3.76 Å)", "Sc": "6 O at 2.08 Å [ScO₆ octahedron]", "Te": "6 O (2 at 1.86 and 4 at 1.95 Å) [TeO₆ octahedron, angles 86 to 94°]", "O1": "2 Te at 1.95 Å (138° apart) and 1 Cs at 3.20 Å", "O2": "1 Te at 1.86 Å, 1 Sc at 2.08 Å (Te–O–Sc 137°) and 3 Cs (1 at 3.16 and 2 at 3.70 Å)"}, "lowest_mixture_of_other_formulas": [{"formula": "CsTe2O6", "space_group": "R-3m", "share_of_atoms": 0.5, "formation_energy_eV_per_atom": -1.29, "structure_is_from": "the Materials Project"}, {"formula": "Sc2TeO6", "space_group": "P321", "share_of_atoms": 0.25, "formation_energy_eV_per_atom": -2.696, "structure_is_from": "the Materials Project"}, {"formula": "Cs2TeO4", "space_group": "Pnma", "share_of_atoms": 0.194, "formation_energy_eV_per_atom": -1.53, "structure_is_from": "the Materials Project"}, {"formula": "O2", "space_group": "C2/m", "share_of_atoms": 0.056, "formation_energy_eV_per_atom": -0.028, "structure_is_from": "the Materials Project"}], "energy_above_that_mixture_meV_per_atom": -7}, "notes_on_the_results": {"notes": ["Through its 6 O, Sc shares corners with 6 Te. Through its 6 O, Te shares corners with 2 Sc and 4 Te (Te–O–Te 138°). That count leaves out Cs.", "The relaxed crystal is itself among the listed phases, one from Alexandria.", "The magnetic order is undecided, since the lowest states are too close to rank with confidence.", "Its Fermi level lies about 0.2 eV below a gap of about 2.3 eV, with 1 hole between them for every 18 atoms."]}, "run_times": {"relaxation_and_ground_state": ["The learned potential PET-MAD, first guess at the structure, which DFT may not use (18 atoms): 12 s on 4 vCPUs (AMD EPYC).", "Our DFT code, r²SCAN single point, 5 runs (18 atoms): from 8 s (100 k-points, light settings) to 29 s (100 k-points, spin-polarised, light settings) on 4 vCPUs, summing to 70 s.", "Our DFT code, r²SCAN single point, 7 runs: from 5 s (18 atoms, 7×7×7 k-mesh) to 42 s (36 atoms, 50 k-points, spin-polarised, light settings) on 16 vCPUs, summing to 1.8 min.", "Our DFT code, r²SCAN relaxation, 3 runs (18 atoms): from 7 s (5×5×5 k-mesh, spin-polarised, 6 steps) to 20 s (7×7×7 k-mesh, 4 steps) on 16 vCPUs, summing to 37 s.", "Our DFT code, r²SCAN single point with band energies, 4 runs (18 atoms, 7×7×7 k-mesh, spin-polarised): from 9 s (bands at 15 k-points) to 34 s (bands at 101 k-points) on 16 vCPUs, summing to 81 s.", "Our DFT code, r²SCAN single point with density of states (18 atoms, 4×4×4 k-mesh, 8×8×8 k-mesh for the density of states, spin-polarised): 18 s on 16 vCPUs (Intel Xeon).", "Our DFT code, r²SCAN+SOC single point with density of states (18 atoms, 4×4×4 k-mesh, 8×8×8 k-mesh for the density of states): 38 s on 16 vCPUs (AMD EPYC).", "Together these used 80 vCPU-minutes."]}}